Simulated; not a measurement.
{"formula": "KTeOF3", "space_group": "P4_2/n", "property": "electric field gradients and quadrupole couplings", "method": {"name": "r²SCAN", "program": "dft", "known_error": "In our tests on 74 crystals, 83 quadrupole couplings of various elements lay typically 10% from the measured ones, and within 25% four times in five, though small ones can be far off."}, "notes": ["The gradients are for atoms at rest. Vzz is the tensor's principal value of largest size. A coupling is the size of eQVzz/h, for the isotope's tabulated quadrupole moment Q (Stone, IAEA, INDC(NDS)-0833, 2021). A site's number counts its element's sites in the structure's order.", "Spin–orbit coupling is left out, which can move the gradients at and beside Te. In our tests it moved some heavy elements' by next to nothing, and Bi's in Bi₂Se₃ by over half.", "The remaining notes are on the crystal's structure and ground state.", "The gap of a halide in r²SCAN is typically 25 to 35% too narrow, by our tests."], "caution": "Some of these results are doubtful; see the notes after them.", "values": {"sites": {"K1": {"Vzz_1e21_V_per_m2": 0.117, "asymmetry": 0.0, "Vzz_axis": "along c", "isotope": "39K", "quadrupole_coupling_size_MHz": 0.171, "highest_NQR_line_MHz": 0.086}, "K2": {"Vzz_1e21_V_per_m2": -1.44, "asymmetry": 0.0, "Vzz_axis": "along c", "isotope": "39K", "quadrupole_coupling_size_MHz": 2.1, "highest_NQR_line_MHz": 1.05}, "K3": {"Vzz_1e21_V_per_m2": -1.19, "asymmetry": 0.8, "Vzz_axis": "at 84° to its shortest bond (to F)", "isotope": "39K", "quadrupole_coupling_size_MHz": 1.73, "highest_NQR_line_MHz": 0.956}, "Te": {"Vzz_1e21_V_per_m2": -58.3, "asymmetry": 0.25}, "O": {"Vzz_1e21_V_per_m2": 11.3, "asymmetry": 0.6, "isotope": "17O", "quadrupole_coupling_size_MHz": 6.98, "highest_NQR_line_MHz": 1.97}, "F1": {"Vzz_1e21_V_per_m2": 12.0, "asymmetry": 0.04}, "F2": {"Vzz_1e21_V_per_m2": 9.96, "asymmetry": 0.12}, "F3": {"Vzz_1e21_V_per_m2": 11.8, "asymmetry": 0.13}}}, "structure": {"origin_choice": 2, "cell": {"a": 10.078, "c": 7.896}, "sites": [["K", "2a", 0.25, 0.25, 0.25], ["K", "2b", 0.25, 0.25, 0.75], ["K", "4c", 0, 0, 0], ["Te", "8g", 0.0939, 0.6192, 0.0397], ["O", "8g", 0.004, 0.0304, 0.6506], ["F", "8g", 0.0105, 0.2356, 0.3918], ["F", "8g", 0.0692, 0.256, 0.9887], ["F", "8g", 0.1055, 0.6888, 0.2796]], "relaxed_in": "r²SCAN", "starting_structure": "a measured one from the Crystallography Open Database"}, "ground_state": {"method": "r²SCAN", "program": "dft", "energy_above_hull_meV_per_atom": 0, "magnetic_order": "none"}, "notes_on_the_results": {"notes": ["Where the asymmetry is near 1, Vzz's sign and axis say little."]}, "run_times": {"this_property": ["r²SCAN single point with electric field gradients (48 atoms, 54 k-points): 20 s on 16 vCPUs (AMD EPYC)."]}}